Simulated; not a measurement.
{"formula": "Ba4Ge2O", "space_group": "P2_1/m", "property": "plasma frequency and Fermi velocity", "method": {"name": "r²SCAN", "program": "The DFT code and BoltzTraP2 26.3.1", "known_error": "In our tests on 28 metals, its plasma frequencies missed the measured ones by 13% in the median and were mostly too high, most of all in the magnets Fe and FeSn, at 1.7 and 2.6 times the measured."}, "notes": ["BoltzTraP2 interpolated the bands from 2401 irreducible k-points. The sums over the Fermi surface are at 300 K, without spin–orbit coupling. The plasma frequency is Drude's, unscreened. All electrons are taken to have one mean free path λ, which isn't calculated. Correlations that make electrons heavier are left out."], "caution": "Some of these results are doubtful; see the notes after them.", "values": {"plasma_frequency_eV": 0.77, "rms_fermi_velocity_1e5_m_per_s": 2.21, "resistivity_times_mean_free_path_1e-16_ohm_m2": 202, "lowest_plasma_frequency_eV": 0.54, "highest_plasma_frequency_eV": 0.89, "resistivity_times_mean_free_path_along_best_axis_1e-16_ohm_m2": 150, "resistivity_times_mean_free_path_along_worst_axis_1e-16_ohm_m2": 437}, "structure": {"cell": {"a": 7.909, "b": 7.438, "c": 8.542, "beta": 103.99}, "sites": [["Ba", "2e", 0.0587, 0.25, 0.3841], ["Ba", "2e", 0.5886, 0.25, 0.465], ["Ba", "4f", 0.2726, 0.501, 0.0637], ["Ge", "2e", 0.0084, 0.25, 0.7674], ["Ge", "2e", 0.3407, 0.25, 0.7454], ["O", "2e", 0.3155, 0.25, 0.259]], "relaxed_in": "r²SCAN", "starting_structure": "a calculated one from the Alexandria database"}, "ground_state": {"method": "r²SCAN", "program": "dft", "energy_above_hull_meV_per_atom": 106, "magnetic_order": "none"}, "notes_on_the_results": {"notes": ["The plasma frequency is 0.89 eV along b, 0.83 at 6° from [10−1] and 0.54 at 11° from [101], with a root mean square of 0.77. On their own k-mesh, these sums have 0.16 states per eV and atom at the Fermi level.", "The resistivity times λ is 150 × 10⁻¹⁶ Ω m² along b, 169 at 10° from [10−1] and 437 at 15° from [101], with a harmonic mean of 202.", "In this method it has few carriers, whose number rests on a slight overlap of the bands, so these figures are only rough.", "The remaining notes are on the crystal's structure and ground state.", "The ground state's bands, in r²SCAN, touch or overlap only slightly, and that functional can close a real gap."]}, "run_times": {"this_property": ["r²SCAN single point with band energies, 10 runs (14 atoms, 96 k-points): from 17 s (bands at 53 k-points) to 1.8 min (bands at 1,200 k-points) on 16 vCPUs (AMD EPYC), summing to 8.7 min.", "BoltzTraP2, band interpolation and Boltzmann transport, 5 runs (14 atoms, 5 bands): from 3 s (144 irreducible k-points) to 31 s (2,401 irreducible k-points) on 4 vCPUs (Intel Xeon), summing to 50 s.", "Together these used 2.4 vCPU-hours."]}}